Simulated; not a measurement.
{"formula": "ScPd6Zn", "space_group": "P4/mmm", "property": "optical response and colour of a metal", "method": {"name": "r²SCAN", "program": "dft", "known_error": "In our tests on 21 metals, its reflectance near 633 nm missed the measured one by 4 percentage points in the median, but by 19 to 28 in copper, TiN and AuAl₂, and in an earlier test by 38 in VN."}, "notes": ["The spectrum is that of independent particles, without local fields or spin–orbit coupling. The free electrons' damping isn't calculated, but taken as 0.1 eV. The transitions between bands are smeared by 0.1 eV, and their lifetimes, which would smooth peaks and dips, are left out.", "A reflectance is a flat surface's at normal incidence, and the colour is that of its mirror reflection in daylight. They and ε are means over polarisations. The film is free-standing and has that mean ε, and the sunlight is AM1.5G. The sphere is far smaller than the wavelength, and a value for a range is a mean over photon energy. The dip is the lowest clear local minimum from 390 to 750 nm, and its place is only rough.", "The lowest plasmon is taken as the first energy at which ε₁ rises through zero with an ε₂ under 2, or under 5 if that zero is sharp. The strongest peak of energy loss can lie far higher. Over 8 eV ε₁ often grazes zero, so the plasmon can be many eV wide, and another zero could have counted. Its energy hasn't been tested against measurement."], "structure": {"cell": {"a": 5.547, "c": 3.933}, "sites": [["Sc", "1a", 0, 0, 0], ["Pd", "2f", 0, 0.5, 0], ["Pd", "4k", 0.2545, 0.2545, 0.5], ["Zn", "1c", 0.5, 0.5, 0]], "relaxed_in": "r²SCAN", "starting_structure": "a calculated one from the Alexandria database"}, "values": {"unscreened_plasma_energy_of_free_electrons_eV": 4.7, "least_unscreened_plasma_energy_over_polarisations_eV": 4.42, "polarisation_of_plasmon_and_onset": "none, as they are those of the mean ε", "lowest_plasmon_eV": 9.22, "interband_onset_eV": null, "reflectance_percent": {"450 nm": 59, "550 nm": 57, "633 nm": 52, "650 nm": 51}, "permittivity_at_633_nm": {"ε1": 7.7, "ε2": 23}, "dip_in_reflectance": {"wavelength_nm": 670, "reflectance_percent": 50}, "interband_ε2": {"0.5 eV": 45, "0.75 eV": 40, "1 eV": 33, "1.25 eV": 24, "1.5 eV": 19, "2 eV": 24, "3 eV": 17, "5 eV": 5.9}, "colour_CIELAB": {"L*": 80, "a*": -2, "b*": -2, "C*": 3}, "sunlight_absorbed_by_an_opaque_piece_percent": 40, "daylight_through_a_10_nm_film_percent": 17, "width_of_hyperbolic_range_eV": 0.0, "absorption_of_a_small_sphere_in_water_um2_per_um3": {"400 to 700 nm": 12, "700 to 1350 nm": 5.9}, "mean_interband_ε2_from_800_to_2500_nm": 32}, "ground_state": {"method": "r²SCAN", "program": "dft", "energy_above_hull_meV_per_atom": 26, "magnetic_order": "none"}, "notes_on_the_results": {"notes": ["The free electrons' plasma energy is 4.70 eV (4.8 across c and 4.4 along c). The mean ε₁ first rises through zero at 1.49 eV, but with an ε₂ of 20 that is too damped to count as a plasmon. The lowest zero that is sharp, or has little loss, is the plasmon at 9.22 eV.", "Up to 8 eV, the mean ε₂ of the transitions between bands has a local peak of 26 at 2.2 eV. It is already over 1 at 0.3 eV, the lowest energy that is looked at, so no onset is given. A clear window, in which it stays under 1 just above the plasmon, is looked for only where the plasmon lies under 5 eV.", "At 633 nm, depending on the polarisation, it reflects 53% across c and 49% along c, a contrast of 4 points.", "The absorption of a small sphere of it in water has no strong, clear peak between 0.5 and 5 eV, but rises to 90 μm² per μm³ by 5 eV. The sphere's plasmon needs ε₁ near −3.5 and a small ε₂.", "From 1.46 eV to 1.64 eV, ε₁ is negative for one polarisation and positive for another, and that is the widest of several such stretches. But to count as hyperbolic it has to be larger in size than ε₂ in both, and no such range is 0.05 eV wide. Within that stretch it comes nearest at 1.50 eV, where ε is 1.5 + 19i across c and −2.0 + 22i along c."]}, "run_times": {"this_property": ["r²SCAN single point with independent-particle optics (8 atoms, 504 k-points, 252-point k-mesh for the optics, 140 bands, k·p interpolation between the k-points): 80 s on 4 vCPUs (AMD EPYC)."]}}